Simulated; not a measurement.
{"material": "amorphous Be₀.₆P₀.₄O₁.₆ on SiGe₃", "family": "amorphous insulators on silicon, germanium and other cubic channels", "design": {"channel": "SiGe3", "host": "Be", "guest": "P", "share": 0.4, "nitrogen": 0}, "what": "one cell of amorphous Be₀.₆P₀.₄O₁.₆", "formula": "Be30O80P20", "method": "Quenched from the melt with the learned potential PET-MAD, which also gave the vibrations, and relaxed with its cell in r²SCAN (our DFT code). The gap with vibrations is from one snapshot, so its difference from the gap at rest is noisy. A gap is at Γ. It passes over one filled level for every 20 anions, and up to as many empty ones that are spread over fewer than ten atoms. The optical permittivity is from r²SCAN in VASP.", "check_against_measurements": {"summary": "This method failed its check, against internal photoemission from one group on 12 channels and photoemission from seven groups on silicon. Between channels, a change in the insulator's conduction edge over the channel's valence edge was 0.68 eV off (root mean square), where 0.5 was allowed and predicting no change gives 0.70. A change of insulator was 0.69 eV off for electrons, against 0.64, and 0.87 for holes, against 0.92. Without silica, both were about twice as far off as predicting no change. Against internal photoemission, the conduction edges of insulators other than silica lay 0.5 eV too low on silicon, on average, and 0.5 eV too high on germanium. Barriers for holes were 0.7 eV too high on average, and Al₂O₃'s and HfO₂'s on silicon 0.9 to 2.3 eV too high. Nine of the alloy channels weren't compared, SiGe among them. The channel's gap, which the barrier for electrons subtracts, is unchecked, as are the density, the permittivity and the bonds.", "properties": {}}, "caveats": ["By our own rule, a cell is partly crystallised if its cations' strongest Bragg peak is over half a perfect crystal's. Glassy ones have 0.15 to 0.4 of it, and some lie between.", "The hybrid's gaps of these glasses can miss those of real films by about 2 eV either way. Silica's is 9.9 eV against a measured 8.9 (Afanas'ev and Stesmans, 2000)."], "quench_ps": 14.4, "partly_crystallised": false, "density_g_cm3": 2.053, "optical_permittivity_zz": 2.143, "gap_ev": {"r2scan": 6.046, "hse06": 7.146, "dielectric_dependent_pbe0": 10.122, "dielectric_dependent_pbe0_with_vibrations": 9.799}, "cations": {"Be": {"anions_around": 3.433, "median_bond_angstrom": 1.569}, "P": {"anions_around": 4.0, "median_bond_angstrom": 1.522}}, "largest_force_left_ev_angstrom": 0.028, "structure_from_learned_potential": {"lattice_angstrom": [[12.112, 0.0, 0.0], [0.0, 12.112, 0.0], [0.0, 0.0, 12.112]], "sites_fractional": [["Be", 0.4193, 0.4664, 0.4075], ["Be", 0.7331, 0.2838, 0.4367], ["P", 0.5406, 0.308, 0.32], ["O", 0.2434, 0.6823, 0.2426], ["O", 0.2293, 0.1783, 0.9931], ["Be", 0.2395, 0.8706, 0.8531], ["Be", 0.4372, 0.8168, 0.1012], ["Be", 0.0665, 0.7896, 0.6968], ["O", 0.2765, 0.0478, 0.5834], ["O", 0.4338, 0.5923, 0.8726], ["O", 0.5369, 0.9384, 0.2544], ["Be", 0.6253, 0.76, 0.4868], ["O", 0.7292, 0.3314, 0.7504], ["O", 0.9141, 0.3356, 0.6494], ["O", 0.7989, 0.3587, 0.365], ["O", 0.7442, 0.265, 0.5582], ["O", 0.8531, 0.7348, 0.5516], ["P", 0.1527, 0.0197, 0.2965], ["P", 0.4491, 0.1367, 0.7927], ["O", 0.8243, 0.9674, 0.6084], ["Be", 0.5511, 0.3921, 0.9807], ["O", 0.4386, 0.0461, 0.7011], ["O", 0.7679, 0.9887, 0.4024], ["O", 0.2617, 0.7453, 0.8629], ["O", 0.2041, 0.0825, 0.1963], ["Be", 0.2478, 0.9136, 0.0478], ["O", 0.3494, 0.6366, 0.0509], ["O", 0.0366, 0.4277, 0.5051], ["O", 0.5135, 0.2295, 0.219], ["P", 0.3987, 0.0325, 0.5725], ["O", 0.9592, 0.7852, 0.0025], ["O", 0.4904, 0.9153, 0.0426], ["O", 0.7985, 0.8064, 0.7543], ["Be", 0.0014, 0.8689, 0.2894], ["O", 0.1723, 0.3167, 0.8434], ["O", 0.884, 0.5508, 0.3126], ["P", 0.2487, 0.6567, 0.605], ["O", 0.2186, 0.5511, 0.5461], ["O", 0.4329, 0.9188, 0.5397], ["Be", 0.7403, 0.3615, 0.2434], ["Be", 0.7932, 0.6154, 0.5843], ["O", 0.682, 0.8575, 0.5523], ["P", 0.5196, 0.8169, 0.2885], ["Be", 0.8512, 0.4669, 0.4033], ["O", 0.6063, 0.0889, 0.1017], ["O", 0.0943, 0.4256, 0.0127], ["O", 0.1396, 0.5632, 0.8571], ["Be", 0.2915, 0.8179, 0.2723], ["Be", 0.1743, 0.4454, 0.9083], ["Be", 0.0691, 0.6009, 0.7548], ["O", 0.719, 0.2422, 0.1857], ["Be", 0.3428, 0.6645, 0.8063], ["O", 0.0249, 0.8365, 0.5869], ["Be", 0.1661, 0.0645, 0.5262], ["O", 0.802, 0.6057, 0.7128], ["Be", 0.552, 0.9804, 0.1347], ["O", 0.2805, 0.7518, 0.529], ["O", 0.1212, 0.9066, 0.0396], ["P", 0.2161, 0.2056, 0.8721], ["O", 0.1488, 0.2946, 0.1668], ["O", 0.4857, 0.4811, 0.0435], ["O", 0.6453, 0.0628, 0.5545], ["O", 0.003, 0.5097, 0.6926], ["P", 0.5485, 0.6019, 0.5682], ["O", 0.145, 0.9083, 0.7638], ["Be", 0.397, 0.7987, 0.4943], ["O", 0.5611, 0.4165, 0.8557], ["Be", 0.8732, 0.0431, 0.6985], ["Be", 0.1912, 0.1836, 0.1205], ["O", 0.3015, 0.4554, 0.9535], ["P", 0.614, 0.2096, 0.1285], ["Be", 0.1062, 0.5423, 0.4756], ["O", 0.5067, 0.749, 0.1829], ["O", 0.9118, 0.6051, 0.1109], ["O", 0.9797, 0.7092, 0.7733], ["O", 0.0062, 0.4382, 0.1969], ["O", 0.2091, 0.4925, 0.1709], ["O", 0.8016, 0.4384, 0.1584], ["O", 0.3028, 0.9454, 0.9353], ["O", 0.4783, 0.0762, 0.8962], ["P", 0.0836, 0.0216, 0.7429], ["O", 0.1357, 0.5383, 0.3507], ["O", 0.9661, 0.0066, 0.7803], ["O", 0.4498, 0.1263, 0.5071], ["O", 0.1584, 0.088, 0.4031], ["O", 0.6122, 0.2343, 0.4034], ["P", 0.8946, 0.5132, 0.1929], ["Be", 0.6096, 0.3215, 0.7883], ["O", 0.3431, 0.6342, 0.6866], ["O", 0.6118, 0.4014, 0.2804], ["P", 0.8014, 0.2711, 0.6683], ["P", 0.3895, 0.5371, 0.9867], ["P", 0.9562, 0.4483, 0.5971], ["O", 0.5546, 0.5677, 0.6881], ["O", 0.3099, 0.8324, 0.1303], ["O", 0.5304, 0.223, 0.7576], ["P", 0.0602, 0.8012, 0.0735], ["P", 0.9718, 0.7583, 0.5017], ["O", 0.1483, 0.6896, 0.6798], ["O", 0.824, 0.6594, 0.9056], ["O", 0.1442, 0.1085, 0.8209], ["O", 0.036, 0.7905, 0.1947], ["O", 0.4937, 0.5135, 0.4991], ["O", 0.2174, 0.9119, 0.3146], ["O", 0.5862, 0.2804, 0.0282], ["O", 0.9575, 0.8182, 0.394], ["O", 0.4043, 0.8071, 0.3515], ["Be", 0.425, 0.9761, 0.9548], ["Be", 0.2612, 0.7063, 0.1132], ["O", 0.836, 0.161, 0.713], ["O", 0.3447, 0.529, 0.328], ["P", 0.8486, 0.6954, 0.7874], ["O", 0.6102, 0.7748, 0.3618], ["O", 0.0296, 0.6492, 0.4933], ["Be", 0.1759, 0.6661, 0.9189], ["O", 0.0822, 0.064, 0.6253], ["Be", 0.5231, 0.5239, 0.8014], ["Be", 0.8913, 0.6778, 0.009], ["P", 0.7286, 0.9759, 0.5155], ["Be", 0.7946, 0.8337, 0.6285], ["O", 0.5014, 0.719, 0.5416], ["O", 0.3314, 0.1939, 0.8074], ["O", 0.0326, 0.9911, 0.2718], ["O", 0.1449, 0.7035, 0.043], ["O", 0.4355, 0.3419, 0.376], ["Be", 0.573, 0.1394, 0.4872], ["O", 0.6695, 0.6301, 0.5294], ["P", 0.1135, 0.4092, 0.1326], ["O", 0.8524, 0.5014, 0.5358], ["P", 0.2341, 0.561, 0.2825]]}, "structure_after_r2scan": {"lattice_angstrom": [[12.635, -0.141, -0.059], [-0.141, 11.559, 0.209], [-0.059, 0.209, 12.024]], "sites_fractional": [["Be", 0.4299, 0.4625, 0.4049], ["Be", 0.7556, 0.2196, 0.4351], ["P", 0.5614, 0.3022, 0.3161], ["O", 0.2493, 0.6755, 0.2488], ["O", 0.2341, 0.1874, 0.9879], ["Be", 0.2321, 0.8804, 0.8574], ["Be", 0.425, 0.7931, 0.0937], ["Be", 0.066, 0.7984, 0.6881], ["O", 0.2724, 0.0512, 0.579], ["O", 0.4363, 0.6116, 0.8735], ["O", 0.5318, 0.9415, 0.2417], ["Be", 0.6291, 0.77, 0.48], ["O", 0.7102, 0.3436, 0.7402], ["O", 0.9004, 0.332, 0.6699], ["O", 0.8129, 0.3176, 0.3665], ["O", 0.7516, 0.2481, 0.5636], ["O", 0.8546, 0.7367, 0.5457], ["P", 0.1651, 0.0152, 0.2928], ["P", 0.4378, 0.1465, 0.7929], ["O", 0.8195, 0.9873, 0.6171], ["Be", 0.5482, 0.3998, 0.9864], ["O", 0.4212, 0.0467, 0.7093], ["O", 0.7663, 0.0735, 0.4294], ["O", 0.2583, 0.7502, 0.8602], ["O", 0.2222, 0.0636, 0.1827], ["Be", 0.2451, 0.9319, 0.0618], ["O", 0.3624, 0.6627, 0.0534], ["O", 0.0194, 0.414, 0.5085], ["O", 0.53, 0.2176, 0.2182], ["P", 0.3896, 0.0377, 0.5775], ["O", 0.9751, 0.776, 0.9954], ["O", 0.4796, 0.8992, 0.0306], ["O", 0.8018, 0.8087, 0.7453], ["Be", 0.0097, 0.8664, 0.2814], ["O", 0.1781, 0.3355, 0.8377], ["O", 0.8889, 0.5274, 0.3115], ["P", 0.2405, 0.6507, 0.6069], ["O", 0.1994, 0.5411, 0.5561], ["O", 0.4246, 0.9216, 0.5457], ["Be", 0.7594, 0.3295, 0.2441], ["Be", 0.7913, 0.6106, 0.5801], ["O", 0.7013, 0.8724, 0.5269], ["P", 0.5144, 0.8164, 0.2848], ["Be", 0.8559, 0.4351, 0.4036], ["O", 0.6002, 0.0816, 0.0798], ["O", 0.1028, 0.4179, 0.0195], ["O", 0.1229, 0.5684, 0.8585], ["Be", 0.296, 0.8168, 0.2774], ["Be", 0.1686, 0.4532, 0.9105], ["Be", 0.0615, 0.6043, 0.7516], ["O", 0.7253, 0.2113, 0.1835], ["Be", 0.3381, 0.6725, 0.805], ["O", 0.0208, 0.8459, 0.576], ["Be", 0.1703, 0.0785, 0.5172], ["O", 0.8049, 0.5997, 0.7098], ["Be", 0.5432, 0.9704, 0.1162], ["O", 0.2851, 0.7418, 0.5244], ["O", 0.1239, 0.9098, 0.0396], ["P", 0.2184, 0.2184, 0.8663], ["O", 0.1512, 0.2747, 0.1737], ["O", 0.4739, 0.4836, 0.0454], ["O", 0.6272, 0.0599, 0.5755], ["O", 0.9981, 0.5109, 0.688], ["P", 0.5516, 0.6058, 0.567], ["O", 0.1389, 0.9166, 0.7603], ["Be", 0.398, 0.7978, 0.4943], ["O", 0.5544, 0.4251, 0.8602], ["Be", 0.8652, 0.053, 0.7187], ["Be", 0.2014, 0.1762, 0.114], ["O", 0.291, 0.49, 0.9565], ["P", 0.6206, 0.1998, 0.1244], ["Be", 0.0949, 0.5349, 0.4791], ["O", 0.4974, 0.7385, 0.1873], ["O", 0.921, 0.5901, 0.1088], ["O", 0.977, 0.7143, 0.7636], ["O", 0.0173, 0.423, 0.2036], ["O", 0.2135, 0.4794, 0.183], ["O", 0.824, 0.4054, 0.1548], ["O", 0.2942, 0.9561, 0.94], ["O", 0.464, 0.0887, 0.902], ["P", 0.084, 0.0357, 0.7344], ["O", 0.1317, 0.5311, 0.3559], ["O", 0.9715, 0.0228, 0.7733], ["O", 0.4443, 0.1401, 0.5184], ["O", 0.1722, 0.0976, 0.3897], ["O", 0.6138, 0.224, 0.4097], ["P", 0.9058, 0.4914, 0.1926], ["Be", 0.5985, 0.3329, 0.7863], ["O", 0.3287, 0.6227, 0.6925], ["O", 0.6409, 0.3901, 0.2726], ["P", 0.7864, 0.2691, 0.6802], ["P", 0.39, 0.5554, 0.9879], ["P", 0.9451, 0.4419, 0.601], ["O", 0.5498, 0.5711, 0.6886], ["O", 0.3072, 0.8394, 0.1395], ["O", 0.5181, 0.2339, 0.75], ["P", 0.0682, 0.7956, 0.0721], ["P", 0.9681, 0.7617, 0.4942], ["O", 0.1459, 0.6972, 0.6749], ["O", 0.8333, 0.6558, 0.9022], ["O", 0.1441, 0.1225, 0.8149], ["O", 0.0415, 0.7808, 0.1935], ["O", 0.5001, 0.5146, 0.4966], ["O", 0.2181, 0.9018, 0.3272], ["O", 0.6, 0.2921, 0.0337], ["O", 0.9501, 0.8243, 0.3836], ["O", 0.4073, 0.8091, 0.3537], ["Be", 0.4142, 0.9749, 0.9532], ["Be", 0.2612, 0.7097, 0.1192], ["O", 0.8093, 0.161, 0.7504], ["O", 0.3317, 0.5146, 0.3528], ["P", 0.8527, 0.6938, 0.7815], ["O", 0.6064, 0.7778, 0.356], ["O", 0.0236, 0.6494, 0.4878], ["Be", 0.1749, 0.6667, 0.9184], ["O", 0.0877, 0.0818, 0.6155], ["Be", 0.5171, 0.5365, 0.805], ["Be", 0.9034, 0.6668, 0.0044], ["P", 0.7258, 0.0062, 0.5299], ["Be", 0.803, 0.8405, 0.6181], ["O", 0.5075, 0.7282, 0.5404], ["O", 0.3267, 0.2087, 0.8], ["O", 0.0491, 0.9923, 0.2643], ["O", 0.1531, 0.6985, 0.0462], ["O", 0.4589, 0.3471, 0.3572], ["Be", 0.5632, 0.1471, 0.5037], ["O", 0.6691, 0.6366, 0.5321], ["P", 0.1193, 0.3962, 0.1405], ["O", 0.8459, 0.4919, 0.5337], ["P", 0.2318, 0.5503, 0.2952]]}, "run_times": ["r²SCAN and HSE06 on the channel's crystal in our DFT code (8 atoms): 227 s on 16 vCPUs (AMD EPYC).", "melt, quench and vibrations of the glass with PET-MAD, 6 runs (130 atoms): 2,276 to 2,643 s each on 4 vCPUs (Intel Xeon).", "r²SCAN relaxation of the glass in our DFT code, 6 runs (130 atoms): 268 to 477 s each on 16 vCPUs (Intel Xeon).", "levels of the glass in our DFT code, once with HSE06 and twice with dielectric-dependent PBE0, 6 runs (130 atoms): 238 to 381 s each on 16 vCPUs (AMD EPYC, Intel Xeon).", "melt and quench of the insulator on the channel with PET-MAD, 10 runs (247 atoms): 961 to 1,421 s each on 16 vCPUs (AMD EPYC, Intel Xeon).", "r²SCAN relaxation of the stack in our DFT code, 10 runs (247 atoms): 267 to 644 s each on 16 vCPUs (Intel Xeon)."]}